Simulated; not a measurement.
{"formula": "Ca3Ga4Si2", "space_group": "C2/m", "property": "relaxed structure and formation energy", "method": {"name": "r²SCAN", "program": "dft", "known_error": "On alloys and other crystals with few anions or none in our tests, it missed measured formation enthalpies by 0.05 eV per atom and volumes by 1.5% on average. Its competing phases and elements may have used any of our builds. Put on one zero, their energies agreed within 0.13 meV per atom in nine of ten, but about one magnetic run in fifty ended in another state."}, "notes": ["The hull is built from a list of measured and predicted phases of these elements, in the same method. Most of those were relaxed by a learned potential and then loosely by DFT, which in a few left the potential's cell as it was.", "The states at the Fermi level are averaged over about 0.1 eV.", "A label such as Ca1 counts that element's sites, in the structure's order.", "The formation energy is relative to fcc Ca, α-Ga and diamond Si.", "Our list of phases has no other structure of this formula, so none was compared."], "values": {"formation_energy_eV_per_atom": -0.568, "energy_above_hull_meV_per_atom": 0, "cohesive_energy_eV_per_atom": 3.56, "band_gap_eV": 0.0, "states_at_fermi_level_per_eV_per_atom": 0.26, "unenhanced_sommerfeld_coefficient_mJ_per_K2_per_mol_of_atoms": 0.61, "density_g_per_cm3": 3.83, "volume_Å3_per_atom": 21.93, "magnetic_order": "none", "dimensions_of_bonding": 3, "is_polar": false, "nearest_neighbours_Å": {"Ga–Ga": 2.39, "Ga–Si": 2.39, "Ca–Ga": 3.16}, "neighbours": {"Ca1": "8 Ga (2 at 3.16, 2 at 3.18 and 4 at 3.35 Å) and 4 Si at 3.28 Å", "Ca2": "8 Ga at 3.18 to 3.35 Å and 4 Si (2 at 3.21, 1 at 3.23 and 1 at 3.32 Å)", "Ga1": "2 Si at 2.41 Å, 1 Ga at 2.41 Å and 6 Ca at 3.18 to 3.33 Å", "Ga2": "2 Ga at 2.39 Å, 1 Si at 2.39 Å and 6 Ca (1 at 3.16, 2 at 3.18 and 3 at 3.35 Å)", "Si": "3 Ga (1 at 2.39 and 2 at 2.41 Å) and 6 Ca at 3.21 to 3.32 Å"}, "lowest_mixture_of_other_formulas": [{"formula": "Ca2Ga3Si", "space_group": "Pmm2", "share_of_atoms": 0.667, "formation_energy_eV_per_atom": -0.576, "structure_is_from": "Alexandria"}, {"formula": "CaGaSi", "space_group": "P6_3/mmc", "share_of_atoms": 0.333, "formation_energy_eV_per_atom": -0.535, "structure_is_by_analogy": true}], "energy_above_that_mixture_meV_per_atom": -6}, "structure": {"cell": {"a": 11.395, "b": 4.146, "c": 8.429, "beta": 97.52}, "sites": [["Ca", "2a", 0, 0, 0], ["Ca", "4i", 0.3316, 0, 0.3349], ["Ga", "4i", 0.048, 0, 0.3806], ["Ga", "4i", 0.2672, 0, 0.9361], ["Si", "4i", 0.3849, 0, 0.7209]], "relaxed_in": "r²SCAN", "before_relaxation": {"source": "a calculated one from the Alexandria database", "space_group": "C2/m", "cell": {"a": 11.407, "b": 4.201, "c": 8.455, "beta": 98.32}, "sites": [["Ca", "2a", 0, 0, 0], ["Ca", "4i", 0.3305, 0, 0.3376], ["Ga", "4i", 0.0451, 0, 0.3771], ["Ga", "4i", 0.264, 0, 0.9326], ["Si", "4i", 0.3857, 0, 0.7208]]}}, "notes_on_the_results": {"notes": ["DFT reaches this structure both by itself and after a learned potential has taken the relaxation's first steps. No distortion of lower symmetry was looked for, except any that an order of spins or orbitals brings, so the crystal may be unstable against one.", "No moments survive from a start with parallel spins.", "Its electrons could fill whole bands, but these overlap the next by at least 1.46 eV."]}, "run_times": {"relaxation_and_ground_state": ["The learned potential PET-MAD, first guess at the structure, which DFT may not use (9 atoms): 13 s on 4 vCPUs (AMD EPYC).", "r²SCAN single point, 4 runs (9 atoms): from 11 s (162 k-points, light settings) to 19 s (162 k-points, spin-polarised, light settings) on 4 vCPUs (AMD EPYC), summing to 57 s.", "r²SCAN single point (9 atoms, 480 k-points): 10 s on 16 vCPUs (AMD EPYC).", "r²SCAN relaxation, 3 runs (9 atoms): from 10 s (80 k-points, 5 steps) to 17 s (480 k-points, 5 steps) on 16 vCPUs (AMD EPYC), summing to 39 s.", "r²SCAN single point with band energies (9 atoms, 240 k-points, bands at 347 k-points): 14 s on 16 vCPUs (AMD EPYC).", "Together these used 21 vCPU-minutes."]}}